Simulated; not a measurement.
{"formula": "B4C", "space_group": "Cm", "property": "effective masses", "method": {"name": "r²SCAN without spin–orbit coupling or phonons, as the bare bands' conductivity masses, averaged over each edge's carriers at 300 K", "program": "The DFT code and BoltzTraP2 26.3.1", "known_error": "In our tests against HSE06 with spin–orbit coupling, r²SCAN's mean masses were 8% off for the electrons of 12 semiconductors and 13% off for the holes of nine, which were mostly too light."}, "notes": ["A carrier's mass is the harmonic mean over directions.", "The distance to the next band is the least at one k-point, among the states within 0.1 eV of the edge.", "Coordinates of k are in the reciprocal axes of the conventional cell.", "The remaining notes are on the crystal's structure and ground state.", "The gap in r²SCAN is typically 20 to 30% too narrow, by our tests."], "structure": {"cell": {"a": 8.753, "b": 5.594, "c": 5.045, "beta": 118.8}, "sites": [["B", "2a", 0, 0, 0], ["B", "2a", 0.1852, 0, 0.6568], ["B", "2a", 0.3834, 0, 0.6312], ["B", "2a", 0.6939, 0, 0.8083], ["B", "4b", 0.0249, 0.1625, 0.324], ["B", "4b", 0.1327, 0.2568, 0.1185], ["B", "4b", 0.2509, 0.2543, 0.5141], ["B", "4b", 0.3566, 0.161, 0.304], ["C", "2a", 0.1965, 0, 0.9944], ["C", "2a", 0.5729, 0, 0.9232], ["C", "2a", 0.8177, 0, 0.701]], "relaxed_in": "r²SCAN", "starting_structure": "a calculated one from the Alexandria database"}, "values": {"electron_mass_mₑ": 0.69, "electron_masses_by_direction_mₑ": {"at 25° from the normal to the ab plane": 0.45, "along b": 0.76, "at 25° from a": 1.3}, "electron_density_of_states_mass_mₑ": 1.8, "effective_density_of_conduction_states_at_300_K_per_cm3": 6.1e+19, "conduction_bottom_at": "zone-boundary point k = (0, 0, 0.5)", "distance_to_the_next_conduction_band_eV": 0.38, "hole_mass_mₑ": 0.58, "hole_masses_by_direction_mₑ": {"at 13° from the normal to the bc plane": 0.37, "along b": 0.59, "at 13° from c": 1.3}, "hole_density_of_states_mass_mₑ": 0.64, "effective_density_of_valence_states_at_300_K_per_cm3": 1.3e+19, "valence_top_at": "zone-boundary point k = (1, 0, 0)", "distance_to_the_next_valence_band_eV": 1.15}, "ground_state": {"method": "r²SCAN", "program": "dft", "energy_above_hull_meV_per_atom": 0, "magnetic_order": "none"}, "run_times": {"this_property": ["r²SCAN single point with band energies, 5 runs (15 atoms, 80 k-points): from 5 s (bands at 301 k-points) to 9 s (bands at 320 k-points) on 16 vCPUs (AMD EPYC), summing to 37 s.", "BoltzTraP2, band interpolation and Boltzmann transport (15 atoms, 3 bands, 671 irreducible k-points): 11 s on 4 vCPUs (AMD EPYC).", "Together these used 11 vCPU-minutes."]}}